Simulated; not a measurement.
{"conductor": "W (bcc)", "boundary": "Σ13 (510)[001] symmetric tilt boundary", "disorientation_deg": 22.6, "guest": "F", "series": ["The resistance that guests add to the Σ13 (510)[001] symmetric tilt boundary of W (bcc)", "The resistance that F adds to conductors' grain boundaries"], "method": "Landauer transmission at zero bias between two semi-infinite perfect crystals, from plane-wave PAW DFT in our DFT code, in r²SCAN, PBEsol, LAK (the meta-GGA of Lebeda, Aschebrock and Kümmel) and PBEsol+SOC (with spin–orbit coupling), all on one structure. The junction's potential comes from a slab of 81 atoms, with about 15 Å or more of each crystal, k-points that span 38 Å or more, a Gaussian smearing of 0.1 eV and no search for lower electronic states. Each crystal's potential comes from a bulk run of its own. The plane waves fade out smoothly around 570 eV in r²SCAN, 510 eV in PBEsol, 570 eV in LAK and 510 eV in PBEsol+SOC. The conductance per area, G, is averaged over the electrons' energies at 300 K, with the atoms at rest, and is summed over 1,819 inequivalent k-points in r²SCAN, which the program refined. With G₁ and G₂ the perfect crystals' ballistic conductances, the specific resistance is 1/G − (1/G₁ + 1/G₂)/2, a formula that takes the arriving electrons' directions to be randomised. 1 fΩ m² is 10⁻¹⁵ Ω m². Those sizes and methods are of the cell with 3.91 guests per nm². The clean boundary has the same cutoffs, in its own repeat.", "structure_found_by": "The clean boundary is flat, ordered and at 0 K. 2,259 trials on interatomic potentials, ranked by the learned potential PET-MAD, proposed its forms. r²SCAN relaxed the best in a periodic bicrystal, whose boundaries are about 13 Å apart, and this is the lowest that ended soundly, or the simplest that ties with it. It was then set between two perfect crystals at r²SCAN's lattice, which were held at the offset of that bicrystal's grains, and r²SCAN relaxed the 20 Å between them again, in a slab with about 7 Å or more of each. At 1.3 guests per nm², a learned potential proposed the guest's sites, r²SCAN relaxed 10 of them, and the lowest sound one was taken. Each denser cell starts from that site in a smaller repeat, with no new search, so it needn't be the lowest form at its coverage, and whether it would form wasn't calculated. Every cell was relaxed as a bicrystal with guests at one of its two boundaries, whose grains could part and slide, and then between perfect crystals as the clean one was. The guests are an ordered array, and not a random one. The dilute guest had no moment over 0.1 μB, so no cell has spin.", "tests": "On 15 ordered grain boundaries in 11 conductors, 25 Å of each crystal in the slab changed the resistance by at most 0.5%. Relaxing a region about 10 Å thicker around each of those boundaries changed its resistance by at most 2%. As a second code, SIESTA with TBtrans repeated 200 of our smaller ordered boundaries in PBEsol, on the same structures and by the same formula. Of those, 95 had a guest, and 183 were drawn at random. It gave no result on 2 more. Our DFT code's whole resistance differed from SIESTA's by a median 1.3%, and by at most 20%. In seven null tests, in which the guest was the host's own atom in a shaken supercell, the resistance came within 1.5% of the clean boundary's, and our margin for a real change is twice that. Without the refined run, what the guests add in the main method moved by a median 0.2% of the clean boundary's resistance, and by at most 3%, in 51 cells of 19 cases. A null test at copper's coherent twin was then 3.6% off, so without that run the margin is 7% at a boundary that reflects under a tenth.", "lab_check": "We found no usable measurement of what a known amount of an impurity adds to a boundary's resistance. On elemental metals' clean boundaries this method missed its lab check, as in earlier studies, since real polycrystals resisted up to several times as much.", "the_dilute_site": {"about": "In r²SCAN, PBEsol and RPBE, on r²SCAN's structures, scaled to each method's lattice, at a fixed length and at 0 K. A negative energy favours the boundary over the guest's lowest site in the bulk. In 20 tests, twice the area moved such an energy by about 0.04 eV on average (3 to 6% of the mean size), and by 0.2 eV at most. The lab check above isn't of these energies.", "sort": "an added atom", "distance_from_the_boundary's_plane_A": 0.7, "segregation_energy_eV": {"r²SCAN": -3.7, "PBEsol": -3.45, "RPBE": -3.36}}, "by_coverage": [{"guests_per_nm2": 1.3, "guests'_spacing_along_their_rows_and_between_those_A": [9.4, 8.2], "doubts": ["Some of these results are doubtful; see the notes after them."], "results": {"r²SCAN": {"specific_resistance_fOhm_m2": 1.29, "conductance_per_fOhm_m2": 0.4116, "perfect_crystal's_ballistic_conductance_per_fOhm_m2": 0.88, "percent_of_channels_reflected": 53.2, "program's_estimate_of_the_k_sum's_error_in_the_conductance_percent": 0.7}, "PBEsol": {"specific_resistance_fOhm_m2": 1.18, "conductance_per_fOhm_m2": 0.451, "perfect_crystal's_ballistic_conductance_per_fOhm_m2": 0.961, "percent_of_channels_reflected": 53.1, "program's_estimate_of_the_k_sum's_error_in_the_conductance_percent": 0.8}, "LAK": {"specific_resistance_fOhm_m2": 1.53, "conductance_per_fOhm_m2": 0.355, "perfect_crystal's_ballistic_conductance_per_fOhm_m2": 0.777, "percent_of_channels_reflected": 54.3, "program's_estimate_of_the_k_sum's_error_in_the_conductance_percent": 0.8}, "PBEsol+SOC": {"specific_resistance_fOhm_m2": 1.46, "conductance_per_fOhm_m2": 0.3717, "perfect_crystal's_ballistic_conductance_per_fOhm_m2": 0.812, "percent_of_channels_reflected": 54.2, "program's_estimate_of_the_k_sum's_error_in_the_conductance_percent": 0.8}}, "clean_boundary's_specific_resistance_fOhm_m2": {"r²SCAN": 0.788, "PBEsol": 0.754, "LAK": 0.857, "PBEsol+SOC": 0.943}, "added_resistance_fOhm_m2": {"r²SCAN": 0.505, "PBEsol": 0.422, "LAK": 0.672, "PBEsol+SOC": 0.517}, "added_as_percent_of_the_clean": {"r²SCAN": 64, "PBEsol": 56, "LAK": 78, "PBEsol+SOC": 55}, "agreement": "All 4 methods with a value have it raise the resistance, by 55% to 78%.", "in_r²SCAN": {"guest's_neighbours_within_1.25_times_its_shortest_bonds_A": {"W": [2.11, 2.25, 2.25, 2.26]}, "widening_over_the_clean_boundary_A": 0.16, "grains'_slide_from_the_start_A": 0.02, "largest_change_in_a_distance_under_3.5_A_from_the_start_A": 0.04, "guest's_Bader_charge_e": -0.83}, "notes_on_the_results": {"doubts": ["In r²SCAN and PBEsol and LAK and PBEsol+SOC this cell or the clean one lacks the second, refined self-consistent run, so their difference is less sure."]}}, {"guests_per_nm2": 3.91, "guests'_spacing_along_their_rows_and_between_those_A": [3.2, 8.1], "doubts": ["Some of these results are doubtful; see the notes after them."], "results": {"r²SCAN": {"specific_resistance_fOhm_m2": 2.0, "conductance_per_fOhm_m2": 0.3192, "perfect_crystal's_ballistic_conductance_per_fOhm_m2": 0.88, "percent_of_channels_reflected": 63.7, "program's_estimate_of_the_k_sum's_error_in_the_conductance_percent": 0.7}, "PBEsol": {"specific_resistance_fOhm_m2": 1.73, "conductance_per_fOhm_m2": 0.3607, "perfect_crystal's_ballistic_conductance_per_fOhm_m2": 0.958, "percent_of_channels_reflected": 62.4, "program's_estimate_of_the_k_sum's_error_in_the_conductance_percent": 0.9}, "LAK": {"specific_resistance_fOhm_m2": 2.39, "conductance_per_fOhm_m2": 0.2716, "perfect_crystal's_ballistic_conductance_per_fOhm_m2": 0.777, "percent_of_channels_reflected": 65.0, "program's_estimate_of_the_k_sum's_error_in_the_conductance_percent": 1.0}, "PBEsol+SOC": {"specific_resistance_fOhm_m2": 2.0, "conductance_per_fOhm_m2": 0.31, "perfect_crystal's_ballistic_conductance_per_fOhm_m2": 0.813, "percent_of_channels_reflected": 61.9, "program's_estimate_of_the_k_sum's_error_in_the_conductance_percent": 0.8}}, "clean_boundary's_specific_resistance_fOhm_m2": {"r²SCAN": 0.788, "PBEsol": 0.754, "LAK": 0.857, "PBEsol+SOC": 0.943}, "added_resistance_fOhm_m2": {"r²SCAN": 1.21, "PBEsol": 0.974, "LAK": 1.54, "PBEsol+SOC": 1.05}, "added_as_percent_of_the_clean": {"r²SCAN": 153, "PBEsol": 129, "LAK": 179, "PBEsol+SOC": 112}, "agreement": "All 4 methods with a value have it raise the resistance, by 112% to 179%.", "in_r²SCAN": {"guest's_neighbours_within_1.25_times_its_shortest_bonds_A": {"W": [2.18, 2.21, 2.21, 2.26]}, "widening_over_the_clean_boundary_A": 0.41, "grains'_slide_from_the_start_A": 0.13, "largest_change_in_a_distance_under_3.5_A_from_the_start_A": 0.47, "guest's_Bader_charge_e": -0.83}, "notes_on_the_results": {"doubts": ["In r²SCAN and PBEsol and LAK and PBEsol+SOC this cell or the clean one lacks the second, refined self-consistent run, so their difference is less sure."]}}], "the_boundary": {"about": "In r²SCAN, for the clean boundary in the periodic bicrystal. A bond joins atoms within 3.83 Å. An atom is disturbed if its neighbours lie, as a root mean square, over a tenth of the shortest bond from their places in either grain.", "lattice_constants_A": [3.169, 3.169, 3.169], "energy_J_m2": 2.472, "excess_volume_A3_per_A2": 0.27, "repeat's_area_A2": 25.6, "the_boundary's_plane_is": "a mirror", "disturbed_atoms_per_nm2": 23.4, "net_bonds_missing_per_nm2": 11.7, "shortest_distances_A": {"bicrystal": {"W–W": 2.57}, "bulk": {"W–W": 2.74}}}, "structure_at_3.91_guests_per_nm2": {"guest's_place_among_the_atoms_between_counted_from_0": 15, "repeat_in_the_plane_A": [[3.169, 0.0, 0.0], [-1.5845, 8.0794, 0.0]], "lower_crystal": {"fills_the_heights_below_A": 3.235, "vectors_A": [[3.169, 0.0, 0.0], [1.5845, 8.0794, 0.0], [0.0, -3.1074, 0.6215]], "atoms_A": [["W", -0.792, 4.043, 6.653]]}, "atoms_between_A": [["W", 2.377, 3.418, 3.545], ["W", 2.377, 0.311, 4.165], ["W", 0.792, 5.28, 4.784], ["W", 0.792, 2.177, 5.413], ["W", -0.792, 7.152, 6.029], ["W", -0.792, 4.039, 6.655], ["W", 2.377, 0.934, 7.274], ["W", 0.793, 5.897, 7.884], ["W", 0.792, 2.794, 8.523], ["W", -0.792, 7.758, 9.115], ["W", -0.792, 4.639, 9.764], ["W", 2.377, 1.577, 10.389], ["W", 0.792, 6.531, 10.93], ["W", 0.792, 3.395, 11.675], ["W", 0.792, 0.287, 12.159], ["F", 0.792, 5.375, 12.773], ["W", 2.377, 2.028, 13.522], ["W", -0.792, 5.171, 14.293], ["W", 0.792, 0.185, 14.839], ["W", 0.792, 3.311, 15.392], ["W", 0.792, 6.396, 16.055], ["W", 2.377, 1.423, 16.672], ["W", -0.792, 4.529, 17.306], ["W", -0.792, 7.645, 17.935], ["W", 0.792, 2.671, 18.512], ["W", 0.792, 5.781, 19.153], ["W", 2.377, 0.811, 19.781], ["W", 2.377, 3.914, 20.399], ["W", -0.792, 7.023, 21.023], ["W", 0.792, 2.051, 21.634], ["W", 0.792, 5.155, 22.263], ["W", 2.377, 0.186, 22.887], ["W", 2.377, 3.294, 23.506]], "upper_crystal": {"fills_the_heights_above_A": 23.814, "vectors_A": [[-3.169, 0.0, 0.0], [-1.5845, -8.0794, 0.0], [0.0, 3.1074, 0.6215]], "atoms_A": [["W", -0.792, 3.919, 20.396]]}}, "run_times": ["r²SCAN relaxation between two leads, in our DFT code (54 atoms): 9 s on one H200.", "r²SCAN relaxation of a bicrystal and its third vector, in our DFT code, 2 runs (126 to 127 atoms): 137 to 267 s each on 32 vCPUs (AMD EPYC, Intel Xeon).", "r²SCAN relaxation between two leads, in our DFT code, 2 runs (55 to 157 atoms): 188 to 875 s each on 32 vCPUs (Intel Xeon).", "r²SCAN transmission in our DFT code (235 atoms): 541 s on one H100.", "PBEsol transmission in our DFT code, in which at least one calculation stopped for want of memory (235 atoms): 731 s on 32 vCPUs (AMD EPYC 9755).", "PBEsol transmission in our DFT code (235 atoms): 418 s on one H100.", "LAK transmission in our DFT code, in which at least one calculation stopped for want of memory (235 atoms): 570 s on 32 vCPUs (AMD EPYC).", "LAK transmission in our DFT code, 2 runs (80 to 235 atoms): 126 to 694 s each on one H100.", "transmission in our DFT code, with no result as it ran out of memory: 220 s on one H100.", "PBEsol+SOC transmission in our DFT code, in which at least one calculation stopped for want of memory: 8 s on 32 vCPUs (Intel Xeon).", "PBEsol+SOC transmission in our DFT code, 3 runs (80 to 235 atoms): 279 to 7,186 s each on one H100.", "r²SCAN transmission in our DFT code, 2 runs (80 to 81 atoms): 1,017 to 3,091 s each on 32 vCPUs (AMD EPYC, Intel Xeon).", "PBEsol transmission in our DFT code, 2 runs (80 to 81 atoms): 508 to 1,114 s each on 32 vCPUs (AMD EPYC).", "r²SCAN relaxation of a bicrystal and its third vector, in our DFT code, 2 runs (42 to 43 atoms): 37 to 226 s each on 16 vCPUs (AMD EPYC 9755, Intel Xeon Platinum 8488C).", "LAK transmission in our DFT code (81 atoms): 1,393 s on 32 vCPUs (AMD EPYC)."]}